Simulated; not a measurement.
{"formula": "Ag2HgSiS4", "space_group": "I-42m", "property": "infrared spectrum", "method": {"name": "r²SCAN, from the harmonic vibrations at Γ and the Born charges", "program": "dft", "known_error": "In our tests of r²SCAN on 200 measured infrared and Raman lines of 41 crystals, half of the frequencies were within 1.6% and nine in ten within 7%, soft ones worst, but no intensity was compared with a measurement."}, "notes": ["By symmetry, the optical modes are 2A1 + 2B1, seen in Raman spectra alone; 4B2 + 6E, seen in both Raman and infrared spectra; and A2, seen in neither.", "The lines are at their harmonic, transverse frequencies. Stability away from Γ wasn't calculated. Only some are described one by one, mostly the strongest. Intensities are areas, averaged over directions and for a mole of the formula as it's written. A relative one has the largest as 100. Brackets give the direction of the field that is absorbed. Only the main shares of the kinetic energy are given. A line with no motion named may still stretch bonds.", "The values leave out spin–orbit coupling.", "The remaining notes are on the crystal's structure and ground state.", "r²SCAN puts Cu's and Ag's filled d levels too high, so such a compound's gap is typically 0.6 to 1.1 eV too narrow, and can close."], "caution": "The crystal's structure or ground state is in some doubt; see the notes after the results.", "structure": {"cell": {"a": 5.566, "c": 11.575}, "sites": [["Ag", "4d", 0, 0.5, 0.25], ["Hg", "2a", 0, 0, 0], ["Si", "2b", 0, 0, 0.5], ["S", "8i", 0.2155, 0.2155, 0.3873]], "relaxed_in": "r²SCAN", "starting_structure": "a calculated one, made by putting other elements into a structure from the Materials Project or the Crystallography Open Database and relaxing it with the learned potential PET-OMat"}, "values": {"infrared_active_lines": 10, "strongest_line_cm-1": 469, "its_intensity_km_per_mol": 1618, "total_intensity_km_per_mol": 2831, "highest_polar_longitudinal_frequency_cm-1": 523, "lines": [{"frequency_cm-1": 23, "symmetry": "E (⊥ c)", "relative_intensity": 0, "raman_active": true, "kinetic_energy": "Ag 46%, Hg 45%"}, {"frequency_cm-1": 134, "symmetry": "E (⊥ c)", "relative_intensity": 27, "raman_active": true, "kinetic_energy": "S 55%, Ag 18%", "motion": "shifts SiS₄ groups"}, {"frequency_cm-1": 146, "symmetry": "B2 (∥ c)", "relative_intensity": 6, "raman_active": true, "kinetic_energy": "Ag 44%, S 41%", "motion": "stretches Ag–S"}, {"frequency_cm-1": 260, "symmetry": "E (⊥ c)", "relative_intensity": 9, "raman_active": true, "kinetic_energy": "S 82%", "motion": "bends SiS₄ groups"}, {"frequency_cm-1": 275, "symmetry": "B2 (∥ c)", "relative_intensity": 3, "raman_active": true, "kinetic_energy": "S 89%", "motion": "bends SiS₄ groups"}, {"frequency_cm-1": 469, "symmetry": "E (⊥ c)", "relative_intensity": 100, "raman_active": true, "kinetic_energy": "Si 63%, S 37%", "motion": "stretches Si–S antisymmetrically"}, {"frequency_cm-1": 504, "symmetry": "B2 (∥ c)", "relative_intensity": 26, "raman_active": true, "kinetic_energy": "Si 64%, S 36%", "motion": "stretches Si–S antisymmetrically"}], "all_absorbing_lines_cm-1": [23, 47, 63, 134, 146, 227, 260, 275, 469, 504], "their_relative_intensities": [1, 0, 0, 27, 6, 1, 9, 3, 100, 26]}, "ground_state": {"method": "r²SCAN", "program": "dft", "energy_above_hull_meV_per_atom": 10, "magnetic_order": "none"}, "notes_on_the_results": {"notes": ["The Born charges, as means over directions and each element's atoms, are 1.11 for Ag, 2.68 for Hg, 2.99 for Si and −1.97 for S.", "The remaining notes are on the crystal's structure and ground state.", "The crystal lies 10 meV per atom above another structure of this formula, one built by analogy with a form of Cu₂HgSiS₄, in space group Pmn2_1."]}, "run_times": {"this_property": ["r²SCAN DFPT Γ-point phonons, permittivity and Born charges with their ground state (8 atoms, 147 k-points, 256-point k-mesh for the field's response in a reduced basis): 3.9 min on 16 vCPUs (AMD EPYC).", "r²SCAN DFPT Γ-point phonons with their ground state (8 atoms, 600 k-points): 5.4 min on 16 vCPUs (AMD EPYC).", "Together these used 2.5 vCPU-hours."]}}